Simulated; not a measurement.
{"formula": "ScGa2AlO6", "space_group": "C2/c", "property": "effective masses", "method": {"name": "r²SCAN without spin–orbit coupling or phonons, as the bare bands' conductivity masses, averaged over each edge's carriers at 300 K", "program": "The DFT code and BoltzTraP2 26.3.1", "known_error": "In our tests against HSE06 with spin–orbit coupling, r²SCAN's mean masses were 8% off for the electrons of 12 semiconductors and 13% off for the holes of nine, which were mostly too light."}, "notes": ["A carrier's mass is the harmonic mean over directions.", "The distance to the next band is the least at one k-point, among the states within 0.1 eV of the edge.", "Coordinates of k are in the reciprocal axes of the conventional cell.", "The remaining notes are on the crystal's structure and ground state.", "The gap in r²SCAN is typically 20 to 30% too narrow, by our tests."], "values": {"electron_mass_mₑ": 0.41, "electron_masses_by_direction_mₑ": {"at 2° from [101]": 0.39, "at 25° from c": 0.41, "along b": 0.42}, "electron_density_of_states_mass_mₑ": 0.4, "effective_density_of_conduction_states_at_300_K_per_cm3": 6.3e+18, "conduction_bottom_at": "Γ", "distance_to_the_next_conduction_band_eV": 0.97, "hole_mass_mₑ": 2.3, "hole_masses_by_direction_mₑ": {"along [10−1]": 1.1, "at 26° from the normal to the ab plane": 4.8, "along b": 6.6}, "hole_density_of_states_mass_mₑ": 3.1, "effective_density_of_valence_states_at_300_K_per_cm3": 1.4e+20, "valence_top_at": "zone-boundary point k = (1, 0, 0)", "distance_to_the_next_valence_band_eV": 0.39}, "structure": {"cell": {"a": 9.391, "b": 8.886, "c": 5.202, "beta": 98.39}, "sites": [["Sc", "4e", 0, 0.097, 0.25], ["Ga", "8f", 0.1859, 0.4072, 0.2965], ["Al", "4e", 0, 0.7262, 0.25], ["O", "8f", 0.1057, 0.2587, 0.0819], ["O", "8f", 0.1139, 0.0988, 0.6319], ["O", "8f", 0.1305, 0.4127, 0.6276]], "relaxed_in": "r²SCAN", "starting_structure": "a calculated one from the Alexandria database"}, "ground_state": {"method": "r²SCAN", "program": "dft", "energy_above_hull_meV_per_atom": 36, "magnetic_order": "none"}, "run_times": {"this_property": ["r²SCAN single point with band energies, 5 runs (20 atoms, 48 k-points): from 9 s (bands at 78 k-points) to 17 s (bands at 298 k-points) on 16 vCPUs (AMD EPYC), summing to 66 s.", "BoltzTraP2, band interpolation and Boltzmann transport (20 atoms, 4 bands, 595 irreducible k-points): 5 s on 4 vCPUs (AMD EPYC).", "Together these used 18 vCPU-minutes."]}}